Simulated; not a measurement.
{"formula": "C10H6Cu3N16O4", "space_group": "P2_1/c", "property": "electric field gradients and quadrupole couplings", "method": {"name": "r²SCAN+rVV10", "program": "dft", "known_error": "In our tests on 74 crystals, none a known magnet or with a U, 83 quadrupole couplings lay typically 10% from the measured ones, but small ones can be far off, and in four salts with nearly degenerate d orbitals Fe's Mössbauer splittings were mostly 1.6 to 3 times too large."}, "notes": ["The gradients are for atoms at rest. Vzz is the tensor's principal value of largest size. A coupling is the size of eQVzz/h, for the isotope's tabulated quadrupole moment Q (Stone, IAEA, INDC(NDS)-0833, 2021). A site's number counts its element's sites in the structure's order.", "The gradients are those of the magnetic state, whose order, uneven filling of the orbitals or slight distortion can give a site a gradient or an asymmetry that the structure's symmetry forbids. Where it makes a site's atoms differ, the largest is given. An NQR line leaves out the hyperfine field of that order, which would split it.", "Our tests had no ²H, and no ¹⁴N in a molecule. Where water or a CH₃, NH₃ or NH₄ group turns, a measured coupling is an average, and can be far smaller.", "The remaining notes are on the crystal's structure and ground state.", "r²SCAN makes azides too stable beside N₂. So an azide can seem stable though the real one would release energy by giving off N₂.", "Without a U, the gap in r²SCAN+rVV10 of a compound with moments on an open d shell can be several times too narrow.", "r²SCAN+rVV10 can choose the wrong magnetic order, or give one to a crystal that really has none."], "caution": "Some of these results are doubtful; see the notes after them.", "structure": {"cell": {"a": 7.354, "b": 14.802, "c": 9.167, "beta": 122.14}, "sites": [["Cu", "2a", 0, 0, 0], ["Cu", "4e", 0.1386, 0.0164, 0.705], ["C", "4e", 0.2348, 0.6698, 0.6655], ["C", "4e", 0.3855, 0.1772, 0.6911], ["C", "4e", 0.4217, 0.7198, 0.7583], ["C", "4e", 0.4318, 0.5474, 0.6765], ["C", "4e", 0.4404, 0.0467, 0.1178], ["O", "4e", 0.2724, 0.0911, 0.0346], ["O", "4e", 0.3747, 0.5705, 0.3481], ["N", "4e", 0.0499, 0.0451, 0.2348], ["N", "4e", 0.066, 0.1261, 0.254], ["N", "4e", 0.0787, 0.596, 0.968], ["N", "4e", 0.0856, 0.2028, 0.2724], ["N", "4e", 0.2421, 0.5833, 0.6263], ["N", "4e", 0.2606, 0.5958, 1.0011], ["N", "4e", 0.3824, 0.091, 0.7336], ["N", "4e", 0.4382, 0.5975, 0.0423], ["H", "4e", 0.0781, 0.6972, 0.6251], ["H", "4e", 0.2318, 0.2108, 0.6173], ["H", "4e", 0.4172, 0.7109, 0.2935]], "relaxed_in": "r²SCAN+rVV10", "starting_structure": "a measured one from the Crystallography Open Database"}, "values": {"sites": {"Cu1": {"Vzz_1e21_V_per_m2": -14.0, "asymmetry": 0.35, "Vzz_axis": "at 84° to its shortest bond (to N)", "isotope": "63Cu", "quadrupole_coupling_size_MHz": 74.3, "highest_NQR_line_MHz": 37.9}, "Cu2": {"Vzz_1e21_V_per_m2": -7.03, "asymmetry": 0.48, "Vzz_axis": "at 83° to its shortest bond (to N)", "isotope": "63Cu", "quadrupole_coupling_size_MHz": 37.4, "highest_NQR_line_MHz": 19.4}, "C1": {"Vzz_1e21_V_per_m2": 3.87, "asymmetry": 0.84}, "C2": {"Vzz_1e21_V_per_m2": 4.19, "asymmetry": 0.77}, "C3": {"Vzz_1e21_V_per_m2": 3.46, "asymmetry": 0.27}, "C4": {"Vzz_1e21_V_per_m2": 2.61, "asymmetry": 0.85}, "C5": {"Vzz_1e21_V_per_m2": 3.31, "asymmetry": 0.23}, "O1": {"Vzz_1e21_V_per_m2": -12.5, "asymmetry": 0.42, "isotope": "17O", "quadrupole_coupling_size_MHz": 7.72, "highest_NQR_line_MHz": 2.24}, "O2": {"Vzz_1e21_V_per_m2": 9.72, "asymmetry": 0.89, "isotope": "17O", "quadrupole_coupling_size_MHz": 6.02, "highest_NQR_line_MHz": 1.62}, "N1": {"Vzz_1e21_V_per_m2": 6.87, "asymmetry": 0.61, "isotope": "14N", "quadrupole_coupling_size_MHz": 3.4, "highest_NQR_line_MHz": 3.06}, "N2": {"Vzz_1e21_V_per_m2": -0.8, "asymmetry": 0.33, "isotope": "14N", "quadrupole_coupling_size_MHz": 0.395, "highest_NQR_line_MHz": 0.329}, "N3": {"Vzz_1e21_V_per_m2": 6.22, "asymmetry": 0.27, "isotope": "14N", "quadrupole_coupling_size_MHz": 3.07, "highest_NQR_line_MHz": 2.51}, "N4": {"Vzz_1e21_V_per_m2": -2.22, "asymmetry": 0.97, "isotope": "14N", "quadrupole_coupling_size_MHz": 1.1, "highest_NQR_line_MHz": 1.09}, "N5": {"Vzz_1e21_V_per_m2": -5.7, "asymmetry": 0.1, "isotope": "14N", "quadrupole_coupling_size_MHz": 2.82, "highest_NQR_line_MHz": 2.18}, "N6": {"Vzz_1e21_V_per_m2": -0.95, "asymmetry": 0.31, "isotope": "14N", "quadrupole_coupling_size_MHz": 0.47, "highest_NQR_line_MHz": 0.388}, "N7": {"Vzz_1e21_V_per_m2": -6.01, "asymmetry": 0.15, "isotope": "14N", "quadrupole_coupling_size_MHz": 2.97, "highest_NQR_line_MHz": 2.34}, "N8": {"Vzz_1e21_V_per_m2": -2.08, "asymmetry": 0.38, "isotope": "14N", "quadrupole_coupling_size_MHz": 1.03, "highest_NQR_line_MHz": 0.871}, "H1": {"Vzz_1e21_V_per_m2": 2.7, "asymmetry": 0.06, "isotope": "2H", "quadrupole_coupling_size_MHz": 0.187, "highest_NQR_line_MHz": 0.143}, "H2": {"Vzz_1e21_V_per_m2": 2.79, "asymmetry": 0.05, "isotope": "2H", "quadrupole_coupling_size_MHz": 0.192, "highest_NQR_line_MHz": 0.147}, "H3": {"Vzz_1e21_V_per_m2": 2.74, "asymmetry": 0.04, "isotope": "2H", "quadrupole_coupling_size_MHz": 0.189, "highest_NQR_line_MHz": 0.144}}}, "ground_state": {"method": "r²SCAN+rVV10", "program": "dft", "energy_above_hull_meV_per_atom": 362, "magnetic_order": "antiferromagnetic"}, "notes_on_the_results": {"notes": ["By Löwdin's projections, Cu1's d orbitals hold 9.34 electrons, and dxy + dx²−y² − (dxz + dyz)/2 − dz² is −0.53, with z along the axis of Vzz; Cu2's d orbitals hold 9.35 electrons, and dxy + dx²−y² − (dxz + dyz)/2 − dz² is −0.51, with z along the axis of Vzz. These counts move charge from anions to cations, so they compare only between sites with like neighbours, and to about 0.03 electron. A positive imbalance makes Vzz more positive, but uneven p orbitals, which aren't counted, often outweigh it.", "Where the asymmetry is near 1, Vzz's sign and axis say little.", "The remaining notes are on the crystal's structure and ground state.", "Its volume ends 6% smaller than in the measured structure from which it began. The calculation leaves out thermal and zero-point expansion."]}, "run_times": {"this_property": ["r²SCAN+rVV10 single point with electric field gradients (156 atoms, 24 k-points, spin-polarised): 5.8 min on 16 vCPUs (AMD EPYC).", "r²SCAN+rVV10 single point (156 atoms, 24 k-points, spin-polarised): 13 min on 16 vCPUs (AMD EPYC).", "Together these used 4.9 vCPU-hours."]}}